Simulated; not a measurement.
{"formula": "Be2SnGeP4", "space_group": "I-4", "property": "point defect", "of": {"defect": "Al on Sn's site"}, "method": {"name": "r²SCAN supercell at one k-point, searched from several starting structures in PBEsol, corrected for its size, and set against HSE06's band edges", "program": "VASP 6.6.1, with our DFT code for the band edges and the permittivity, and pydefect 0.10.1 for the correction", "known_error": "Twenty-four acceptors' levels were 0.26 eV from measured ones on average, and mostly too deep; formation energies were 0.5 eV off for Schottky and Frenkel pairs, nearly all in halides, and a like calculation of neutral oxygen vacancies was 0.8 eV off."}, "notes": ["Charges from +1 to −1 were calculated, in a supercell of 48 atoms whose images lie 9.9 Å apart. There, at one mean-value k-point, away from Γ, VASP relaxed eight defect structures with PBEsol, and then, with r²SCAN, the best at each charge that the defect held. A relaxation stops, often at its first step in the second functional, once it is predicted to gain under 4 meV more in the first or 8 meV in the second, and that gain is counted. One that runs out of steps may have up to 50 meV left. The size correction (after Kumagai and Oba) uses a static permittivity of 11.3 to 11.4 by axis.", "Only the nearest neighbours are listed, so longer bonds may be left out.", "The remaining notes are on the crystal's structure and ground state.", "The gap in r²SCAN is typically 20 to 30% too narrow, by our tests."], "structure": {"cell": {"a": 5.298, "c": 10.646}, "sites": [["Be", "2a", 0, 0, 0], ["Be", "2c", 0, 0.5, 0.25], ["Sn", "2b", 0, 0, 0.5], ["Ge", "2d", 0, 0.5, 0.75], ["P", "8g", 0.2121, 0.235, 0.1302]], "relaxed_in": "r²SCAN", "starting_structure": "a calculated one from the Open Quantum Materials Database"}, "values": {"host_band_gap_eV": 1.63, "stable_charges": [0, -1], "transition_levels": [{"charges": "0/-1", "above_valence_band_eV": 0.04, "below_conduction_band_eV": 1.59, "kind": "shallow acceptor"}], "formation_energy_with_fermi_level_at_valence_band_top_eV": {"0": 0.81, "-1": 0.85}, "formation_energy_with_fermi_level_in_mid_gap_eV": 0.04, "growth_for_these_energies": {"favours_the_defect": "most", "chemical_potentials_from_elements_at_0_K_eV": {"Al": -1.0, "Sn": 0.0}, "in_equilibrium_with": ["the phases into which the crystal would decompose, in its place", "elemental Sn", "solid BeP₂ from the Materials Project", "solid AlP from the Materials Project", "solid Be₃P₂ (structure by analogy)"]}}, "ground_state": {"method": "r²SCAN", "program": "our DFT code", "energy_above_hull_meV_per_atom": 15, "magnetic_order": "none"}, "notes_on_the_results": {"notes": ["Aligned by the mean electrostatic potential, HSE06's valence-band top lies 0.29 eV below r²SCAN's, and its conduction-band bottom 0.16 eV above r²SCAN's, whose gap is 1.18 eV with the supercell's settings. These values leave out spin–orbit coupling, which narrows the ground state's gap by 0.03 eV. Unless it is said below, a deep level stays put while those edges move, so its depth changes by that edge's shift.", "The level (0/−1) is shallow: no deeper state of its hole was found by a search that began in PBEsol, and a hydrogen-like model with a calculated band mass of 0.39 free-electron masses binds it by roughly 0.041 eV.", "At a charge of −1, it has 4 P at 2.36 Å, where Sn had 4 P at 2.49 Å.", "These energies put the crystal 15 meV per atom above its competing phases of other formulas, which is within the functional's error, so it is taken as level with them, which narrows the chemical potentials' range or fixes them.", "With the Fermi level less than 0.77 eV below the conduction-band bottom its energy is below zero, so it would form until it had pushed the Fermi level back."]}, "run_times": {"this_property": ["Our DFT code, r²SCAN single point (8 atoms, 75 k-points): 8 s on 4 vCPUs (Intel Xeon Platinum 8259CL).", "Our DFT code, HSE06 single point with band energies, 2 runs (8 atoms, 5×5×5 k-mesh): 53 s (bands at 1 k-point) and 65 s (bands at 3 k-points) on 16 vCPUs (Intel Xeon).", "Our DFT code, r²SCAN single point with band energies (8 atoms, 128 k-points, bands at 4 k-points): 6 s on 4 vCPUs (AMD EPYC).", "Our DFT code, r²SCAN DFPT Γ-point phonons, permittivity and Born charges with their ground state (8 atoms, 144 k-points, further k-points of its own for the field's response): 26 s on 16 vCPUs (AMD EPYC).", "pydefect, finite-size charge corrections, 7 runs: 2 to 3 s each on 4 vCPUs (AMD EPYC), summing to 17 s.", "Its runs, timed or not, include those on the perfect crystal, and any on an element, but not those behind its hull of competing phases."]}}